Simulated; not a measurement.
{"formula": "C15H18BrNO4S", "space_group": "P2_1", "property": "band gap", "method": {"name": "HSE06, without phonons or spin–orbit coupling, but for the values that name the coupling", "program": "dft", "known_error": "In our tests on crystals of molecules or rare-gas atoms, HSE06's gap was 2 to 4.6 eV narrower than our G₀W₀'s and 3.8 narrower than one measured band gap, though 0.3 above one edge of absorption."}, "notes": ["HSE06's band edges were sought on its k-mesh, at points where the ground state's bands lie at or near their edges, and where its own levels pointed to a narrower gap. So a place that symmetry doesn't fix is usually taken from those bands, and is only rough.", "Coordinates of k are in the reciprocal axes of the conventional cell."], "structure": {"cell": {"a": 10.271, "b": 6.418, "c": 12.482, "beta": 104.1}, "sites": [["C", "2a", -0.0036, 0.0031, 0.3636], ["C", "2a", 0.0109, 0.6681, 0.7105], ["C", "2a", 0.0795, 0.3321, 0.3203], ["C", "2a", 0.0918, 1, 0.4637], ["C", "2a", 0.1096, 0.6651, 0.8214], ["C", "2a", 0.1748, 0.3327, 0.4205], ["C", "2a", 0.1816, 0.1648, 0.4919], ["C", "2a", 0.2079, 0.4508, 0.9976], ["C", "2a", 0.2897, 0.4167, 0.912], ["C", "2a", 0.2881, 0.19, 0.8741], ["C", "2a", 0.3153, 0.6451, 0.7598], ["C", "2a", 0.3465, 0.9827, 0.2325], ["C", "2a", 0.4351, 0.3487, 0.2571], ["C", "2a", 0.4846, 0.5789, 0.5934], ["C", "2a", 0.4661, 0.1198, 0.2835], ["H", "2a", 0.0742, 0.3758, 0.6589], ["H", "2a", 0.0964, 0.8698, 0.5198], ["H", "2a", 0.1289, 0.8232, 0.8535], ["H", "2a", 0.2037, 0.3114, 0.0463], ["H", "2a", 0.2419, 0.4644, 0.4424], ["H", "2a", 0.2489, 0.58, 0.0523], ["H", "2a", 0.2559, 0.1649, 0.5702], ["H", "2a", 0.2601, 0.0169, 0.7455], ["H", "2a", 0.2631, 0.0193, 0.2694], ["H", "2a", 0.3151, 0.0069, 0.1433], ["H", "2a", 0.3956, 0.4512, 0.9493], ["H", "2a", 0.3366, 0.3852, 0.2704], ["H", "2a", 0.3723, 0.8186, 0.2483], ["H", "2a", 0.399, 0.6775, 0.5567], ["H", "2a", 0.4321, 0.3791, 0.1704], ["H", "2a", 0.4569, 0.4152, 0.579], ["H", "2a", 0.4339, 0.1116, 0.4463], ["H", "2a", 0.4906, 0.9511, 0.6918], ["O", "2a", 0.2549, 0.1676, 0.7659], ["O", "2a", 0.2784, 0.7929, 0.6962], ["O", "2a", 0.3196, 0.0484, 0.94], ["O", "2a", 0.4312, 0.5451, 0.773], ["N", "2a", 0.2384, 0.5647, 0.8234], ["S", "2a", 0.0401, 0.5139, 0.9187], ["Br", "2a", 0.0728, 0.5672, 0.2259]], "relaxed_in": "r²SCAN+rVV10", "starting_structure": "a measured one from the Crystallography Open Database"}, "values": {"band_gap_eV": 4.77, "gap_type": "indirect", "valence_top_at": "zone-boundary point k = (0.5, 0, 0)", "conduction_bottom_at": "near k = (0.01, 0.35, −0.49)", "least_direct_gap_eV": 4.93, "least_direct_gap_at": "near k = (0, 0.19, 0.48)", "band_gap_with_spin_orbit_eV": 4.77}, "ground_state": {"method": "r²SCAN+rVV10", "program": "dft", "energy_above_hull_meV_per_atom": 194, "band_gap_eV": 3.87, "magnetic_order": "none"}, "notes_on_the_results": {"notes": ["Spin–orbit coupling doesn't change the gap in r²SCAN on this structure, and so is taken not to change HSE06's.", "The remaining notes are on the crystal's structure and ground state.", "Its volume ends 7% smaller than in the measured structure from which it began. The calculation leaves out thermal and zero-point expansion."]}, "run_times": {"this_property": ["HSE06 single point with band energies (80 atoms, 12 k-points, bands at 10 k-points): 1.8 min on 32 vCPUs (Intel Xeon).", "r²SCAN single point, 2 runs (80 atoms): 8 s (12 k-points) and 27 s (48 k-points) on 16 vCPUs.", "r²SCAN single point with band energies, 3 runs (80 atoms, 12 k-points): from 34 s (bands at 48 k-points) to 2.7 min (bands at 75 k-points) on 16 vCPUs, summing to 3.9 min.", "r²SCAN+SOC single point with band energies (80 atoms, 12 k-points, with a search for the band edges over many further k-points): 2.8 min on 16 vCPUs (AMD EPYC).", "Together these used 2.9 vCPU-hours.", "Of these, the runs added for a study of the band edges with spin–orbit coupling (methods run: r²SCAN, r²SCAN+SOC) used 1.9 vCPU-hours.", "A calculation may also rest on runs that weren't added for it."]}}